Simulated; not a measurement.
{"formula": "C5H12O4", "space_group": "I-4", "property": "electric field gradients and quadrupole couplings", "method": {"name": "r²SCAN+rVV10", "program": "dft", "known_error": "In our tests on 74 crystals, 83 quadrupole couplings of various elements lay typically 10% from the measured ones, and within 25% four times in five, though small ones can be far off."}, "notes": ["The gradients are for atoms at rest. Vzz is the tensor's principal value of largest size. A coupling is the size of eQVzz/h, for the isotope's tabulated quadrupole moment Q (Stone, IAEA, INDC(NDS)-0833, 2021). A site's number counts its element's sites in the structure's order.", "Our tests had no ²H. Where water or a CH₃, NH₃ or NH₄ group turns, a measured coupling is an average, and can be far smaller.", "The remaining notes are on the crystal's structure and ground state.", "In a crystal of molecules, the gap in r²SCAN+rVV10 was typically 35 to 45% narrower than by G₀W₀ in our tests."], "caution": "Some of these results are doubtful; see the notes after them.", "values": {"sites": {"C1": {"Vzz_1e21_V_per_m2": 0.164, "asymmetry": 0.0}, "C2": {"Vzz_1e21_V_per_m2": 3.93, "asymmetry": 0.2}, "H1": {"Vzz_1e21_V_per_m2": 2.69, "asymmetry": 0.08, "isotope": "2H", "quadrupole_coupling_size_MHz": 0.186, "highest_NQR_line_MHz": 0.143}, "H2": {"Vzz_1e21_V_per_m2": 2.66, "asymmetry": 0.1, "isotope": "2H", "quadrupole_coupling_size_MHz": 0.184, "highest_NQR_line_MHz": 0.142}, "H3": {"Vzz_1e21_V_per_m2": 3.19, "asymmetry": 0.17, "isotope": "2H", "quadrupole_coupling_size_MHz": 0.221, "highest_NQR_line_MHz": 0.175}, "O": {"Vzz_1e21_V_per_m2": -16.0, "asymmetry": 0.93, "Vzz_axis": "at 87° to the line to its nearest atom, an H", "isotope": "17O", "quadrupole_coupling_size_MHz": 9.93, "highest_NQR_line_MHz": 2.66}}}, "structure": {"cell": {"a": 6.014, "c": 8.317}, "sites": [["C", "2a", 0, 0, 0], ["C", "8g", 0.1229, 0.165, 0.1081], ["H", "8g", 0.0028, 0.2537, 0.1831], ["H", "8g", 0.0757, 0.7638, 0.8115], ["H", "8g", 0.1072, 0.2287, 0.495], ["O", "8g", 0.1735, 0.742, 0.4829]], "relaxed_in": "r²SCAN+rVV10", "starting_structure": "a measured one from the Crystallography Open Database"}, "ground_state": {"method": "r²SCAN+rVV10", "program": "dft", "energy_above_hull_meV_per_atom": 160, "magnetic_order": "none"}, "notes_on_the_results": {"notes": ["By Löwdin's projections, O's p orbital along the axis of Vzz holds 1.92 electrons, and the two across it 1.50 each on average. These counts move charge from anions to cations, so they compare only between sites with like neighbours, and to about 0.03 electron. In our tests such counts followed large changes of a gradient, but not always those of about 10%.", "Where the asymmetry is near 1, Vzz's sign and axis say little."]}, "run_times": {"this_property": ["r²SCAN+rVV10 single point with electric field gradients (21 atoms, 288 k-points): 5 s on 16 vCPUs (AMD EPYC).", "r²SCAN+rVV10 single point (21 atoms, 288 k-points): 6 s on 16 vCPUs (AMD EPYC).", "Together these used 2.9 vCPU-minutes."]}}